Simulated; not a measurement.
{"formula": "Rb2SiSeS2", "space_group": "C2/m", "property": "orbital make-up of the electronic states", "method": {"name": "r²SCAN+rVV10, with Löwdin's projections of the states", "program": "our DFT code", "known_error": "In our tests on 61 crystals, our DFT code and VASP agreed within 0.05 eV on a centre and 1 point on a share nine times in ten, but another choice of orbitals often changes a share by 10 to 60% of itself, and typically moves a centre by 0.1 eV, or by 0.3 for an early metal's d and 0.7 for a metal's p."}, "notes": ["Our DFT code projects the states on free atoms' orbitals, made orthogonal by Löwdin's method, and our own script averages over energy, so counts and shares are approximate.", "A shell's centre is the mean energy of the middle 80% of its filled states, over all its element's atoms, and its marks are the means around their 10% and 90% points. Its count includes its share of the bonds, so a formally empty shell has one too.", "Energies are from the valence-band top, and states are counted down to −17 eV. A shell may have gaps between its marks, so its centre is a mean and needn't be a level. Weight in a distant band can pull a mark far out, and the centre too.", "The shares of the highest filled and the lowest empty state are means over any states that are degenerate with them. Those within 0.3 eV can differ, since a flatter band nearby can outweigh that state.", "These states are calculated without spin–orbit coupling, which would split Rb 4p and Se 4p.", "The remaining notes are on the crystal's structure and ground state.", "The gap in r²SCAN+rVV10 is typically 20 to 30% too narrow, by our tests."], "caution": "Some of these results are doubtful; see the notes after them.", "structure": {"cell": {"a": 13.313, "b": 6.891, "c": 9.651, "beta": 125.24}, "sites": [["Rb", "4i", 0.0768, 0, 0.3616], ["Rb", "4i", 0.2919, 0, 0.1752], ["Si", "4i", 0.3852, 0, 0.8235], ["Se", "4i", 0.3925, 0, 0.5996], ["S", "4g", 0, 0.2645, 0], ["S", "4i", 0.2126, 0, 0.7775]], "relaxed_in": "r²SCAN+rVV10", "starting_structure": "a calculated one from the Open Quantum Materials Database"}, "values": {"filled_shells": {"Rb 4p": {"electrons_per_atom": 6.0, "centre_eV": -10.22, "lower_mark_eV": -10.4, "upper_mark_eV": -10.0}, "Si 3p": {"electrons_per_atom": 2.2, "centre_eV": null, "lower_mark_eV": null, "upper_mark_eV": -2.5}, "Se 4p": {"electrons_per_atom": 4.9, "centre_eV": -1.09, "lower_mark_eV": -3.8, "upper_mark_eV": -0.2}, "S 3p": {"electrons_per_atom": 4.9, "centre_eV": -2.15, "lower_mark_eV": -5.4, "upper_mark_eV": -0.5}}, "shares_within_0.3_eV_of_the_valence_band_top_percent": {"Se 4p": 65, "S 3p": 32, "the rest": 3}, "shares_within_0.3_eV_of_the_conduction_band_bottom_percent": {"S 3p": 23, "Si 3p": 16, "Se 4p": 5, "the rest": 57}, "shares_of_the_highest_filled_state_percent": {"Se 4p": 84, "S 3p": 14, "the rest": 2}, "shares_of_the_lowest_empty_state_percent": {"S 3p": 20, "Si 3p": 16, "Se 4p": 3, "the rest": 60}}, "ground_state": {"method": "r²SCAN+rVV10", "program": "our DFT code", "energy_above_hull_meV_per_atom": 0, "magnetic_order": "none"}, "notes_on_the_results": {"notes": ["Part of Si 3p lies far down, among the s bands, which pull its lower mark down to −12.7 eV, and can pull its centre too, which comes out at −6.27 eV, so neither is given as a value.", "The highest energy at which Rb 4p holds most of the states is −9.93 eV, and the next band begins 3.05 eV above that.", "The rest of the states lies in shells that aren't named, such as most elements' outer s, or in no orbital, as between the atoms. At the conduction-band bottom it is so large that the named shells are a poor description. Most metals' empty p shells aren't projected on, so their neighbours' counts and shares take in part of that weight.", "The remaining notes are on the crystal's structure and ground state.", "The crystal's relaxation began in space group P-1 with 12 atoms in the primitive cell, and ended within 0.03 Å of the higher symmetry of space group C2/m."]}, "run_times": {"this_property": ["Our DFT code, r²SCAN+rVV10 single point with density of states (12 atoms, 80 k-points, 630-point k-mesh for the density of states): 68 s on 16 vCPUs (Intel Xeon)."]}}